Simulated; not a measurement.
{"formula": "Zr3NiPtAuAl3", "space_group": "P-6", "property": "orbital make-up of the electronic states", "method": {"name": "r²SCAN, with Löwdin's projections of the states", "program": "our DFT code", "known_error": "In our tests on 61 crystals, our DFT code and VASP agreed within 0.05 eV on a centre and 1 point on a share nine times in ten, but another choice of orbitals often changes a share by 10 to 60% of itself, and typically moves a centre by 0.1 eV, or by 0.3 for an early metal's d and 0.7 for a metal's p."}, "notes": ["Our DFT code projects the states on free atoms' orbitals, made orthogonal by Löwdin's method, and our own script averages over energy, so counts and shares are approximate.", "A shell's centre is the mean energy of the middle 80% of its filled states, over all its element's atoms, and its marks are the means around their 10% and 90% points. Its count includes its share of the bonds, so a formally empty shell has one too.", "Energies are from the Fermi level, and states are counted down to −12 eV, or −17 for Zr 4d and Al 3p. A shell may have gaps between its marks, so its centre is a mean and needn't be a level. Weight in a distant band can pull a mark far out, and the centre too.", "Densities of states are of both spins, and are converged to about 5%, except beside narrow peaks and in dips. Those at the Fermi level are averaged over about 0.1 eV, so beside a steep edge they take in its tail.", "The rest of the states lies in shells that aren't named, such as most elements' outer s, or in no orbital, as between the atoms. Most metals' empty p shells aren't projected on, so their neighbours' counts and shares take in part of that weight.", "These states are calculated without spin–orbit coupling, which would split Au 5d and Pt 5d."], "values": {"filled_shells": {"Zr 4d": {"electrons_per_atom": 3.0, "centre_eV": -2.33, "lower_mark_eV": -5.8, "upper_mark_eV": -0.3}, "Ni 3d": {"electrons_per_atom": 8.8, "centre_eV": -2.42, "lower_mark_eV": -3.2, "upper_mark_eV": -1.3}, "Pt 5d": {"electrons_per_atom": 8.8, "centre_eV": -4.25, "lower_mark_eV": -5.2, "upper_mark_eV": -2.7}, "Au 5d": {"electrons_per_atom": 9.4, "centre_eV": -5.64, "lower_mark_eV": -6.4, "upper_mark_eV": -4.3}, "Al 3p": {"electrons_per_atom": 2.5, "centre_eV": -3.15, "lower_mark_eV": -6.7, "upper_mark_eV": -0.6}}, "states_at_the_fermi_level_per_eV_per_atom": 0.43, "mean_states_per_eV_per_atom_in_ranges_from_the_fermi_level": {"−1.5 to 0 eV": 0.69, "−0.3 to 0 eV": 0.67, "0 to 0.3 eV": 0.39, "0 to 1.5 eV": 0.57}, "shares_at_the_fermi_level_percent": {"Zr 4d": 57, "Al 3p": 18, "Ni 3d": 6, "Pt 5d": 5, "Au 5d": 3, "the rest": 12}, "states_at_the_fermi_level_per_eV_per_atom_of_its_element": {"Zr 4d": 0.73, "Ni 3d": 0.24, "Pt 5d": 0.19, "Au 5d": 0.096, "Al 3p": 0.23}}, "structure": {"cell": {"a": 6.766, "c": 3.948}, "sites": [["Zr", "3j", 0.0081, 0.4065, 0], ["Ni", "1a", 0, 0, 0], ["Pt", "1d", "1/3", "2/3", 0.5], ["Au", "1f", "2/3", "1/3", 0.5], ["Al", "3k", 0.2361, 0.2383, 0.5]], "relaxed_in": "r²SCAN", "starting_structure": "a calculated one from the Open Quantum Materials Database"}, "ground_state": {"method": "r²SCAN", "program": "our DFT code", "energy_above_hull_meV_per_atom": 6, "magnetic_order": "none"}, "notes_on_the_results": {"notes": ["Within 1.5 eV of the Fermi level the density of states, per eV and atom and averaged over about 0.1 eV, is highest (1.11) at +1.05 eV. It stays above half of that from +0.73 to +1.28 eV. Within 1.5 eV of the Fermi level it is lowest (0.16) at +0.55 eV."]}, "run_times": {"this_property": ["Our DFT code, r²SCAN single point with density of states (9 atoms, 324 k-points, 2,057-point k-mesh for the density of states): 22 s on 16 vCPUs (AMD EPYC)."]}}